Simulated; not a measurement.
{"formula": "SrBOF3", "space_group": "P2_1/c", "property": "lattice thermal conductivity", "of": {"temperature_K": 600}, "method": {"name": "the phonons' Boltzmann equation with three-phonon, four-phonon and isotope scattering, and wave-like tunnelling between branches, on forces from r²SCAN", "program": "The DFT code, phono3py 4.13 and FourPhonon 1.3, with our own scripts for the force constants", "known_error": "In our test of r²SCAN near 300 K on 7 crystals with such strongly damped phonons, it was typically a factor of 1.4 from the measured value, and mostly too low."}, "notes": ["The crystal is taken as perfectly ordered, and any mixing of its elements on one kind of site, as in a solid solution, would usually lower the conductivity, and greatly if their masses differ widely.", "The conductivity is a mean over directions, for the perfect lattice as it is at 0 K, whether or not that survives to this temperature.", "The force constants were fitted to the forces in 70 randomly displaced supercells, with Born charges found by perturbation theory with r²SCAN.", "The strongest bonds set the cubic forces' share, which says little of a loosely held atom.", "The carriers' medians are weighted by the heat that each mode carries, and that of the free path needn't be the product of the other two. These medians follow whichever modes still carry the heat, so more scattering can raise them.", "The carriers' speed along a direction is only its part that way, and the figures that name no direction are of the mean.", "Branches are counted from the lowest at each wavevector.", "The phonons' mesh has 243 wavevectors, and a listed mode's share of the heat is that of all its equivalent wavevectors together. The modes nearest Γ also stand for the longer waves that the mesh misses, so their shares, and those of the lowest frequencies, depend on the mesh. The four-phonon rates are sampled at random, so the lifetime and share of a mode that is scattered mostly that way can be far off.", "Tunnelling between branches is in the conductivity, and is left out of the shares of the heat and of the medians.", "An element's sites are numbered in the order in which the structure lists them.", "Wavevectors q are in the reciprocal axes of the conventional cell.", "The remaining notes are on the crystal's structure and ground state.", "The gap of a halide in r²SCAN is typically 25 to 35% too narrow, by our tests."], "caution": "Some of these results are doubtful; see the notes after them.", "values": {"conductivity_W_per_m_K": 1.5, "conductivity_by_axis_W_per_m_K": {"a": 1.1, "b": 0.89, "c": 2.4}, "isotopically_pure_conductivity_W_per_m_K": 1.5, "conductivity_in_100_nm_grains_W_per_m_K": 1.4, "conductivity_by_axis_within_one_100_nm_grain_W_per_m_K": {"a": 1.1, "b": 0.86, "c": 2.4}, "frequency_below_which_heat_is_carried_in_100_nm_grains_cm-1": {"50%": 153, "90%": 884}, "percent_of_heat_by_the_lowest_three_branches_in_100_nm_grains": 23, "lattice_thermal_diffusivity_mm2_per_s": 0.46, "isochoric_heat_capacity_MJ_per_m3_K": 3.17, "heat_carriers": {"median_free_path_nm": 1.1, "median_speed_km_per_s": 2.2, "median_lifetime_ps": 0.58, "percent_of_heat_capacity_that_carries_half_the_heat": 5.6}, "heat_carriers_along_the_best_direction": {"median_speed_km_per_s": 2.1, "median_lifetime_ps": 0.52, "percent_of_heat_capacity_that_carries_half_the_heat": 4.4}, "heat_carriers_along_the_worst_direction": {"median_speed_km_per_s": 1.8, "median_lifetime_ps": 1.1, "percent_of_heat_capacity_that_carries_half_the_heat": 0.39}, "frequency_below_which_heat_is_carried_cm-1": {"50%": 139, "90%": 876}, "percent_of_heat_by_frequency_cm-1": {"0 to 200": 54, "200 to 400": 10, "400 to 600": 19, "600 to 800": 7, "800 to 1000": 4, "1000 to 1200": 5, "over 1200": 2}, "percent_of_heat_by_branch": {"1": 8, "2": 8, "3": 8, "4": 8, "5": 7, "6": 2, "7 to 72": 59}, "modes_that_carry_the_most_heat": [{"branch": 4, "at": "q = (0, 0, 1/9)", "equivalent_wavevectors": 2, "frequency_cm-1": 57, "speed_km_per_s": 5.9, "lifetime_ps": 3.1, "percent_of_heat": 2.9}, {"branch": 5, "at": "q = (0, 1/3, 1/9)", "equivalent_wavevectors": 4, "frequency_cm-1": 68, "speed_km_per_s": 5.2, "lifetime_ps": 1.6, "percent_of_heat": 1.9}, {"branch": 3, "at": "q = (1/9, 0, 0)", "equivalent_wavevectors": 2, "frequency_cm-1": 38, "speed_km_per_s": 4.5, "lifetime_ps": 3.1, "percent_of_heat": 1.6}, {"branch": 3, "at": "q = (0, 1/3, 0)", "equivalent_wavevectors": 2, "frequency_cm-1": 30, "speed_km_per_s": 3.4, "lifetime_ps": 4.9, "percent_of_heat": 1.4}, {"branch": 4, "at": "q = (1/9, 1/3, 0)", "equivalent_wavevectors": 4, "frequency_cm-1": 50, "speed_km_per_s": 4.2, "lifetime_ps": 1.5, "percent_of_heat": 1.2}, {"branch": 5, "at": "q = (1/9, 0, −1/9)", "equivalent_wavevectors": 2, "frequency_cm-1": 68, "speed_km_per_s": 5.4, "lifetime_ps": 1.5, "percent_of_heat": 1.0}, {"branch": 2, "at": "q = (0, 1/3, 0)", "equivalent_wavevectors": 2, "frequency_cm-1": 26, "speed_km_per_s": 3.4, "lifetime_ps": 3.6, "percent_of_heat": 1.0}, {"branch": 1, "at": "q = (1/9, 0, 0)", "equivalent_wavevectors": 2, "frequency_cm-1": 22, "speed_km_per_s": 2.7, "lifetime_ps": 5.0, "percent_of_heat": 0.9}], "heat_capacity_weighted_anharmonic_linewidth_percent_of_frequency": 7.5, "cubic_forces_at_classical_thermal_displacements_percent_of_harmonic": 19, "four_phonon_percent_of_heat_carrying_phonons_scattering": 22, "tunnelling_percent_of_conductivity": 37}, "structure": {"cell": {"a": 4.451, "b": 14.606, "c": 4.268, "beta": 91.28}, "sites": [["Sr", "4e", 0.229, 0.0875, 0.2586], ["B", "4e", 0.267, 0.7069, 0.6694], ["O", "4e", 0.196, 0.7138, 0.3445], ["F", "4e", 0.1248, 0.6244, 0.7772], ["F", "4e", 0.2715, 0.5068, 0.2571], ["F", "4e", 0.4133, 0.1859, 0.7814]], "relaxed_in": "r²SCAN", "starting_structure": "a guess, made by putting other elements into another crystal's structure, and relaxing or resizing it with learned potentials"}, "ground_state": {"method": "r²SCAN", "program": "dft", "energy_above_hull_meV_per_atom": 4, "magnetic_order": "none"}, "notes_on_the_results": {"notes": ["The conductivity would be 20% higher without four-phonon scattering, and unchanged in the relaxation-time approximation.", "Our own correction for the longest sound waves, which phono3py's mesh samples poorly, gives 6% of the conductivity.", "The grains' walls are taken to scatter every phonon. The conductivity in grains includes 0.54 W/(m K) of tunnelling, which was calculated again with the walls' scattering added to the modes' widths. The values by axis within one grain include tunnelling.", "Tunnelling isn't calculated again for the mean values without four-phonon scattering and with one isotope of each element, but is held at 0.54 W/(m K).", "By the fitted force constants, the lowest optical mode at Γ is 54 cm⁻¹, moving the atoms mostly along a, with 78% of its kinetic energy on Sr and 20% on F (13% on F2); and the lowest mode of the waves that double the cell, at q = (0, 1/2, 0), is 32 cm⁻¹, moving the atoms mostly along a, with 49% of its kinetic energy on Sr and 35% on F (13% on F1 and 12% on F3). Under 40 cm⁻¹ the fit can be off by tens of cm⁻¹, and can hide a weak instability. A mode can be low because its atoms are heavy, so these shares needn't show which atom is held most loosely.", "At 600 K its phonons are strongly damped. Heat then also shifts their frequencies, which is left out, and can change the value by a third or more.", "A separate calculation of its harmonic spectrum, by frozen waves, found no imaginary mode at its own wavevectors."]}, "run_times": {"this_property": ["Drawing of randomly displaced supercells: 3 s on 4 vCPUs (AMD EPYC).", "r²SCAN single point, 54 runs: from 6 s (96 atoms, 3 k-points) to 27 s (120 atoms, 2×2×2 k-mesh) on 16 vCPUs (AMD EPYC), summing to 12 min.", "r²SCAN single point, 20 runs: from 16 s (72 atoms, 4 k-points) to 25 s (96 atoms, 2 k-points) on 4 vCPUs (AMD EPYC), summing to 6.6 min.", "r²SCAN DFPT permittivity and Born charges with their ground state (24 atoms, 32 k-points, further k-points of its own for the field's response): 19 s on 16 vCPUs (AMD EPYC).", "phono3py and FourPhonon, phonon Boltzmann transport with three-phonon scattering and randomly sampled four-phonon processes, after a fit of force constants to given forces (24 atoms, 243 three-phonon q-points): 7.3 min on 16 vCPUs (Intel Xeon).", "Together these used 5.7 vCPU-hours."]}}